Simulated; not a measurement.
{"formula": "HgCd2S3", "space_group": "Cmc2_1", "property": "point defect", "of": {"defect": "interstitial Cd"}, "method": {"name": "r²SCAN+rVV10 supercell at one k-point, searched from several starting structures in PBEsol, corrected for its size, and set against HSE06's band edges", "program": "VASP 6.6.1, with our DFT code for the band edges and the permittivity, and pydefect 0.10.1 for the correction"}, "notes": ["Charges from +2 to 0 were calculated, in a supercell of 48 atoms whose images lie 9.9 Å apart. There, at one mean-value k-point, away from Γ, VASP relaxed seven defect structures with PBEsol, and then, with r²SCAN+rVV10, the best at each charge that the defect held. A relaxation stops, often at its first step in the second functional, once it is predicted to gain under 4 meV more in the first or 8 meV in the second, and that gain is counted. One that runs out of steps may have up to 50 meV left. The size correction (after Kumagai and Oba) uses a static permittivity of 11.0 to 12.2 by axis.", "The remaining notes are on the crystal's structure and ground state.", "Without spin–orbit coupling, a narrow gap in r²SCAN+rVV10 of a compound of Sb, Te, Hg or Tl can be too wide as well as too narrow."], "caution": "Some of these results are doubtful; see the notes after them.", "structure": {"cell": {"a": 12.447, "b": 7.189, "c": 6.767}, "sites": [["Hg", "4a", 0, 0.1678, 0], ["Cd", "8b", 0.1669, 0.3331, 0.4997], ["S", "4a", 0, 0.1683, 0.6216], ["S", "8b", 0.1679, 0.3351, 0.125]], "relaxed_in": "r²SCAN+rVV10", "starting_structure": "a calculated one from the Alexandria database"}, "values": {"host_band_gap_eV": 1.61, "stable_charges": [2, 0], "further_charges_may_be_stable": true, "transition_levels": [{"charges": "+2/0", "above_valence_band_eV": 1.3, "below_conduction_band_eV": 0.31}], "formation_energy_with_fermi_level_at_valence_band_top_eV": {"+2": -0.59, "0": 2.02}, "formation_energy_with_fermi_level_in_mid_gap_eV": 1.02, "growth_for_these_energies": {"favours_the_defect": "most", "chemical_potentials_from_elements_at_0_K_eV": {"Cd": -1.09}, "in_equilibrium_with": ["the phases into which the crystal would decompose, in its place", "elemental Hg", "solid CdS from the Materials Project", "solid HgS from the Materials Project"]}, "opposite_growth": {"chemical_potentials_from_elements_at_0_K_eV": {"Cd": -1.57}, "in_equilibrium_with": ["the phases into which the crystal would decompose, in its place", "elemental S", "solid CdS from the Materials Project"], "adds_to_formation_energy_eV": 0.48}}, "ground_state": {"method": "r²SCAN+rVV10", "program": "our DFT code", "energy_above_hull_meV_per_atom": 17, "magnetic_order": "none"}, "notes_on_the_results": {"notes": ["Aligned by the mean electrostatic potential, HSE06's valence-band top lies 0.36 eV below r²SCAN+rVV10's, and its conduction-band bottom 0.28 eV above r²SCAN+rVV10's, whose gap is 0.98 eV with the supercell's settings. These values leave out spin–orbit coupling, which narrows the ground state's gap by 0.02 eV. Unless it is said below, a deep level stays put while those edges move, so its depth changes by that edge's shift.", "The level (+2/0) takes more than one electron at once (negative U), and there the charge +1 lies 0.14 eV higher with its electron self-trapped (and its self-interaction taken out).", "At a charge of +2, it has 4 S at 2.48 to 2.64 Å and 1 Hg at 2.95 Å, and one Hg atom has moved 1.6 Å away from it. At a charge of 0, it has 3 S at 2.48 to 2.54 Å and 1 Hg at 2.76 Å, and one Hg atom has moved 2.2 Å away from it.", "These energies put the crystal 17 meV per atom above its competing phases of other formulas, which is within the functional's error, so it is taken as level with them, which narrows the chemical potentials' range or fixes them. From its element at 0 K, whatever else that would form, it costs 1.09 eV less.", "The following capture's numbers are only for information, and aren't settled, since one of its two states is never stable. At a charge of +1 the defect can capture a hole from the valence-band top, which frees 1.44 eV. The atoms then move, by 7.9 amu^½ Å in mass-weighted distance, and give 1.00 eV to phonons, so the emission peaks at 0.44 eV. Of that relaxation, 0.11 eV is the correction for the cell's size, mostly for the ions' polarisation beyond it. The motion and its forces are only those within the cell. By the forces that set off that motion, the phonons' mean energy is 18 meV, and so the Huang–Rhys factor is 56. That makes the band 0.31 eV wide at half its height in the cold, and 0.55 eV at 300 K. The two states' parabolas cross 0.05 eV up, which is the classical barrier to capture without light. Any error in HSE06's gap passes into these energies. This capture is at the level (+2/+1), 1.44 eV above the valence-band top and 0.17 eV below the conduction-band bottom. That isn't among the levels above, since the state at a charge of +1 misses being stable by 0.14 eV where it comes nearest. In that state the electron traps itself. 32% of its orbital is on one Hg, with 38% in all on two S nearby. The Hg's 2 bonds to S, of 2.32 to 2.39 Å, lengthen by between 0.15 and 0.53 Å. The angle between those two bonds closes from 175° to 159°.", "No run was made at a negative charge, since the search stops where PBEsol shows no level of the defect's own for more electrons, so such a state isn't ruled out.", "With the Fermi level at the valence-band top, the formation energy is 0.85 eV at a charge of +1. By these runs that charge is never stable.", "With the Fermi level less than 0.29 eV above the valence-band top its energy is below zero, so it would form until it had pushed the Fermi level back.", "Only its likeliest places were calculated, so a lower one may have been missed. At a charge of 0 it has pushed one Hg so far that it may have taken that atom's site, and left that atom as the interstitial. The two may then cost less apart. Only the nearest neighbours are listed, so longer bonds may be left out."], "on_the_method": {"known_error": "This sort of defect wasn't checked systematically, but donors' levels deeper than 0.1 eV were 0.4 eV from measured ones on average, and anion vacancies' 0.6 eV; formation energies were 0.5 eV off for Schottky and Frenkel pairs, nearly all in halides, and a like calculation of neutral oxygen vacancies was 0.8 eV off."}}, "run_times": {"this_property": ["Our DFT code, r²SCAN single point, 2 runs (12 atoms): 9 s (36 k-points) and 24 s (128 k-points) on 4 vCPUs (AMD EPYC).", "Our DFT code, r²SCAN single point with band energies, 2 runs (12 atoms, 36 k-points): 11 s (bands at 4 k-points) and 29 s (bands at 55 k-points) on 4 vCPUs (AMD EPYC).", "Our DFT code, HSE06 single point (12 atoms, 64 k-points): 2.5 min on 16 vCPUs (Intel Xeon).", "Our DFT code, r²SCAN single point with band energies (12 atoms, 64 k-points, bands at 4 k-points): 25 s on 4 vCPUs (Intel Xeon).", "Our DFT code, r²SCAN DFPT Γ-point phonons, permittivity and Born charges with their ground state (12 atoms, 96 k-points, 336-point k-mesh for the density and further k-points of its own for the field's response): 4.8 min on 16 vCPUs (Intel Xeon).", "pydefect, finite-size charge corrections, 11 runs: 2 to 3 s each on 4 vCPUs (Intel Xeon), summing to 23 s.", "Its runs, timed or not, include those on the perfect crystal, and any on an element, but not those behind its hull of competing phases."]}}